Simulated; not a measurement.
{"material": "amorphous SiO₂/largely crystalline HfO₂ with an oxide layer of 50% B and 50% Mo", "family": "dipole layers between amorphous silica and largely crystalline hafnia", "design": {"dopant": "Mo", "codopant": "B", "share": 50}, "added_cations_1e14_per_cm2": {"B": 3.63, "Mo": 3.63}, "method": "Learned potentials made this structure. NEP89 quenched the two films, and PET-MAD relaxed them, and then, with every mass set to 25 u, melted the middle of the stack at 5000 K, held it at 3200 K for 4.5 ps, cooled it to 1400 K in 9 ps and then to 100 K, and relaxed it. r²SCAN at 500 eV (PAW, Γ point, dipole correction) then relaxed it for up to 12 steps, towards 0.12 eV/Å. Atoms tagged 0 stayed where the potentials put them, and those tagged 2 moved as one body. The undoped stacks' and crystalline oxides' values were calculated beforehand in the DFT code, with the same PAW files. A threshold shift is the vacuum step of a blank, which is the same stack with a layer of HfO₂, less this stack's.", "check_against_measurements": "This method missed its check: for six elements, differences between mean shifts were 0.32 V off, where 0.25 was allowed and predicting no change gives 0.44. That supports a large change's direction, and not its size. The other quantities are unchecked. No measured shift was compared for B. No measured shift was compared for Mo.", "limits": "There is no silicon channel, gate metal or fixed charge, and the layer was put at the interface by hand. The potentials have no explicit long-range electrostatics. PET-MAD's energies favour large dipoles more than r²SCAN's do, so it probably exaggerates differences between layers. The slab's free faces can set its gap. The melt's height is fixed by an assumed volume for each oxide, which the added thickness mostly repeats.", "note": "This is one small glass. Its step scatters from glass to glass by 0.6 to 1.2 V, depending on the layer, so only the mean of many is a prediction. A state's shares are as the DFT code divides it among the atoms, and another division would give other shares.", "zero_of_the_shifts": "The blank only adds HfO₂ to HfO₂, which should shift nothing, yet its vacuum step lies 0.26 ± 0.05 V from that of the stack with no layer, for an unknown cause. So the zero of these shifts is unsure by about that much, and those from the blank were mostly more negative than the measured ones. This layer's mean shift is negative from the blank and positive from the stack with no layer, so the calculation doesn't show which way it moves a threshold.", "threshold_shift_of_all_cells_V": {"mean": -0.224, "standard_error": 0.072, "cells": 122, "mean_from_the_stack_with_no_layer": 0.048}, "r2SCAN": {"vacuum_step_hafnia_less_silica_eV": -2.532, "slab_gap_eV": 1.028, "highest_filled_state_shares": {"O": 0.95, "Si": 0.03, "Hf": 0.0, "Mo": 0.01, "B": 0.0}, "lowest_empty_state_shares": {"O": 0.35, "Si": 0.0, "Hf": 0.04, "Mo": 0.61, "B": 0.0}, "threshold_shift_V": 0.961, "largest_force_left_eV_per_angstrom": 0.133, "dopants": {"B": {"effective_coordination_number": 2.99, "oxygen_bond_angstrom": 1.37, "share_of_its_oxygens_on_Si": 0.5, "share_of_its_oxygens_on_Hf": 0.3}, "Mo": {"effective_coordination_number": 4.43, "oxygen_bond_angstrom": 1.824, "share_of_its_oxygens_on_Si": 0.32, "share_of_its_oxygens_on_Hf": 0.47}}, "Si_O_Si_bridges": 42, "oxygens_on_one_Si": 12, "O_O_bonds": 0}, "structure_from_the_learned_potentials": {"cell_angstrom": [10.5, 10.5, 30.0], "elements": "O Si Si O O Si Si O O Si O O O O O O Si Si O O O O O Si O O O O O Si O O Si Si Si O O O O O Si O Si O O Si O Si O O O O O O Si Si Si O Si O Si O O O O O Si Si Si O O O O O O O Hf O O Hf Hf O Hf O Hf O O Hf O O O Hf O O Hf O Hf O O Hf O O O O Hf O O O Hf Hf O O O Hf O Hf O Hf O O O Hf O Hf O Hf O O O Hf O O Hf O O Hf O Hf O O O Hf O O Mo O B O O O Mo O O O O O O O O O O O B O O Mo Mo B O B", "tags": "01110110100100100000110011110000010110001101001101000110001101001101100012212112121121211212222111121122221221122221211121122112121112212211212211111111111111111111111111", "positions_angstrom": [[3.617, 1.126, 7.522], [8.998, 9.621, 10.162], [8.628, 0.842, 14.951], [7.409, 0.518, 15.953], [2.63, 7.328, 5.695], [5.332, 7.657, 13.036], [3.122, 2.118, 11.641], [6.095, 4.151, 5.932], [6.595, 8.215, 13.859], [1.507, 3.139, 6.318], [9.418, 0.23, 6.149], [1.776, 8.112, 10.081], [2.141, 4.634, 6.079], [0.182, 6.115, 6.141], [8.735, 3.33, 10.089], [10.441, 2.784, 5.985], [6.279, 2.517, 6.122], [1.749, 6.162, 6.471], [7.219, 9.412, 7.0], [8.988, 1.961, 8.072], [4.1, 0.952, 12.234], [8.352, 2.277, 14.286], [2.459, 2.173, 5.421], [8.832, 9.543, 7.101], [2.079, 5.408, 13.448], [4.221, 9.252, 10.551], [8.291, 8.163, 10.307], [2.123, 9.985, 11.89], [9.32, 8.074, 6.705], [2.61, 7.685, 8.791], [4.846, 8.746, 6.462], [6.202, 2.205, 7.721], [6.778, 5.261, 6.922], [8.114, 8.623, 14.235], [9.443, 6.507, 7.077], [8.33, 0.614, 10.421], [7.024, 2.441, 17.255], [1.699, 2.822, 7.913], [9.465, 6.393, 8.708], [7.808, 2.2, 5.67], [1.178, 8.76, 11.429], [5.518, 7.232, 11.456], [3.26, 8.761, 6.238], [10.099, 6.437, 11.331], [5.09, 1.649, 5.406], [9.194, 1.832, 6.447], [3.008, 1.765, 10.066], [3.718, 9.894, 11.975], [9.324, 9.931, 8.6], [7.701, 5.604, 10.675], [3.969, 6.852, 9.104], [2.619, 8.9, 7.716], [6.53, 4.688, 8.422], [10.279, 9.488, 11.125], [7.55, 4.006, 10.913], [3.077, 2.262, 8.549], [6.088, 8.315, 7.368], [6.265, 6.781, 6.878], [8.922, 6.621, 10.257], [3.808, 3.552, 12.101], [3.602, 1.123, 5.891], [6.175, 3.255, 10.372], [8.343, 5.433, 6.578], [1.749, 6.509, 8.078], [4.268, 8.878, 13.11], [8.545, 10.145, 13.833], [5.746, 3.326, 8.799], [9.175, 1.847, 9.673], [4.934, 7.855, 10.084], [5.972, 8.356, 9.001], [3.092, 10.142, 5.388], [4.138, 3.494, 8.649], [4.168, 1.6, 18.551], [0.156, 7.846, 22.588], [0.205, 9.597, 24.543], [9.255, 6.135, 20.499], [1.571, 9.595, 23.068], [3.863, 6.09, 20.906], [9.055, 0.814, 18.922], [6.819, 2.588, 23.087], [10.395, 7.865, 20.465], [5.408, 0.843, 22.598], [7.746, 2.543, 19.117], [3.25, 10.354, 17.293], [9.411, 4.339, 24.179], [4.05, 9.689, 20.1], [8.263, 9.593, 24.608], [10.296, 4.266, 20.465], [9.01, 4.139, 18.923], [7.931, 4.338, 22.8], [6.498, 4.43, 18.98], [6.819, 6.089, 23.086], [3.006, 9.593, 24.603], [8.265, 6.093, 24.608], [1.57, 2.594, 23.066], [6.477, 9.508, 21.003], [5.271, 7.868, 20.438], [3.913, 2.68, 20.66], [1.305, 7.749, 12.674], [6.823, 9.59, 23.082], [9.247, 9.607, 20.908], [6.724, 7.852, 19.029], [5.449, 2.589, 24.559], [5.404, 4.338, 22.6], [1.569, 6.095, 23.068], [2.685, 7.846, 22.784], [0.947, 9.42, 17.178], [7.934, 7.84, 22.795], [9.409, 7.841, 24.178], [5.206, 4.343, 20.49], [6.42, 6.109, 20.929], [5.405, 7.834, 22.6], [8.264, 2.588, 24.612], [9.412, 0.842, 24.177], [5.45, 6.087, 24.559], [2.356, 9.344, 18.905], [0.154, 4.344, 22.587], [5.086, 0.935, 20.442], [1.82, 2.184, 17.092], [8.541, 8.508, 15.789], [0.207, 2.594, 24.544], [2.456, 2.678, 19.139], [6.486, 2.642, 20.868], [4.152, 4.342, 24.181], [5.449, 9.591, 24.549], [9.965, 7.693, 16.824], [1.324, 6.136, 20.962], [2.688, 0.843, 22.782], [9.247, 2.526, 20.784], [4.153, 7.842, 24.181], [3.683, 7.508, 18.912], [8.809, 6.225, 17.324], [10.396, 0.866, 20.474], [2.684, 4.347, 22.784], [0.205, 6.093, 24.545], [7.868, 9.641, 19.423], [0.159, 0.848, 22.586], [4.154, 0.841, 24.179], [2.095, 0.467, 14.886], [1.25, 2.677, 20.854], [7.936, 0.841, 22.792], [7.854, 5.945, 18.994], [3.007, 2.594, 24.595], [3.007, 6.096, 24.6], [10.48, 6.509, 13.341], [3.702, 4.64, 18.902], [4.244, 0.812, 17.415], [10.07, 4.882, 13.51], [4.817, 6.244, 13.683], [1.332, 4.537, 19.052], [3.656, 4.772, 13.521], [3.776, 3.912, 14.954], [0.195, 1.758, 10.3], [10.059, 0.86, 15.772], [8.934, 7.527, 13.368], [1.601, 2.252, 12.184], [9.349, 8.36, 18.743], [5.232, 0.929, 16.525], [6.556, 0.686, 19.142], [0.318, 6.963, 15.116], [1.267, 7.397, 18.835], [7.738, 3.597, 12.471], [8.661, 2.759, 13.045], [1.541, 0.788, 19.218], [1.347, 9.336, 20.776], [1.315, 0.614, 16.352], [2.624, 6.034, 19.533], [0.357, 2.094, 11.63], [9.784, 2.266, 12.446], [6.551, 1.368, 16.612]]}, "structure_after_r2SCAN": {"cell_angstrom": [10.5, 10.5, 30.0], "elements": "O Si Si O O Si Si O O Si O O O O O O Si Si O O O O O Si O O O O O Si O O Si Si Si O O O O O Si O Si O O Si O Si O O O O O O Si Si Si O Si O Si O O O O O Si Si Si O O O O O O O Hf O O Hf Hf O Hf O Hf O O Hf O O O Hf O O Hf O Hf O O Hf O O O O Hf O O O Hf Hf O O O Hf O Hf O Hf O O O Hf O Hf O Hf O O O Hf O O Hf O O Hf O Hf O O O Hf O O Mo O B O O O Mo O O O O O O O O O O O B O O Mo Mo B O B", "tags": "01110110100100100000110011110000010110001101001101000110001101001101100012212112121121211212222111121122221221122221211121122112121112212211212211111111111111111111111111", "positions_angstrom": [[3.617, 1.126, 7.522], [8.948, 9.585, 10.147], [8.125, 0.498, 14.828], [6.685, 0.117, 15.455], [2.63, 7.328, 5.695], [5.16, 7.478, 12.972], [3.027, 1.997, 11.646], [6.095, 4.151, 5.932], [6.432, 7.931, 13.8], [1.507, 3.139, 6.318], [9.418, 0.23, 6.149], [1.774, 8.043, 10.107], [2.141, 4.634, 6.079], [0.182, 6.115, 6.141], [8.746, 3.278, 10.111], [10.441, 2.784, 5.985], [6.279, 2.517, 6.122], [1.749, 6.162, 6.471], [7.219, 9.412, 7.0], [8.988, 1.961, 8.072], [4.0, 0.844, 12.271], [8.076, 1.952, 14.175], [2.459, 2.173, 5.421], [8.832, 9.543, 7.101], [1.91, 5.316, 13.445], [4.218, 9.22, 10.566], [8.228, 8.13, 10.277], [2.043, 9.86, 11.899], [9.32, 8.074, 6.705], [2.61, 7.685, 8.791], [4.846, 8.746, 6.462], [6.202, 2.205, 7.721], [6.778, 5.261, 6.922], [7.953, 8.278, 14.143], [9.443, 6.507, 7.077], [8.259, 0.568, 10.402], [6.295, 1.757, 17.081], [1.699, 2.822, 7.913], [9.465, 6.393, 8.708], [7.808, 2.2, 5.67], [1.083, 8.637, 11.438], [5.43, 7.11, 11.409], [3.26, 8.761, 6.238], [10.143, 6.505, 11.231], [5.09, 1.649, 5.406], [9.194, 1.832, 6.447], [2.974, 1.732, 10.06], [3.632, 9.786, 11.98], [9.324, 9.931, 8.6], [7.732, 5.553, 10.72], [3.969, 6.852, 9.104], [2.619, 8.9, 7.716], [6.53, 4.688, 8.422], [10.215, 9.418, 11.122], [7.555, 3.952, 10.924], [3.077, 2.262, 8.549], [6.088, 8.315, 7.368], [6.265, 6.781, 6.878], [8.895, 6.607, 10.231], [3.693, 3.44, 12.125], [3.602, 1.123, 5.891], [6.175, 3.233, 10.367], [8.343, 5.433, 6.578], [1.749, 6.509, 8.078], [4.126, 8.715, 13.094], [8.384, 9.801, 13.757], [5.746, 3.326, 8.799], [9.142, 1.788, 9.666], [4.923, 7.834, 10.062], [5.972, 8.356, 9.001], [3.092, 10.142, 5.388], [4.138, 3.494, 8.649], [3.471, 0.951, 18.383], [-0.696, 7.161, 22.407], [-0.647, 8.912, 24.362], [8.453, 5.45, 20.292], [0.719, 8.91, 22.887], [3.02, 5.388, 20.766], [8.292, 0.111, 18.751], [5.968, 1.903, 22.906], [9.591, 7.183, 20.29], [4.556, 0.158, 22.417], [6.976, 1.87, 18.934], [2.56, 9.679, 17.171], [8.559, 3.654, 23.998], [3.267, 9.028, 19.951], [7.411, 8.908, 24.427], [9.5, 3.585, 20.269], [8.259, 3.461, 18.707], [7.079, 3.653, 22.619], [5.752, 3.76, 18.8], [5.967, 5.404, 22.905], [2.154, 8.908, 24.421], [7.413, 5.408, 24.427], [0.718, 1.909, 22.884], [5.676, 8.818, 20.822], [4.487, 7.189, 20.25], [3.126, 1.995, 20.51], [1.173, 7.662, 12.736], [5.971, 8.905, 22.901], [8.438, 8.925, 20.756], [5.936, 7.162, 18.848], [4.597, 1.904, 24.378], [4.552, 3.653, 22.419], [0.717, 5.41, 22.887], [1.834, 7.161, 22.603], [0.227, 8.801, 17.117], [7.082, 7.155, 22.614], [8.558, 7.156, 23.997], [4.44, 3.663, 20.295], [5.584, 5.429, 20.761], [4.553, 7.149, 22.418], [7.412, 1.903, 24.431], [8.56, 0.157, 23.996], [4.598, 5.402, 24.378], [1.61, 8.661, 18.738], [-0.698, 3.659, 22.406], [4.313, 0.262, 20.261], [1.262, 1.608, 16.938], [8.225, 8.104, 15.724], [-0.645, 1.91, 24.363], [1.719, 2.019, 18.975], [5.689, 1.972, 20.691], [3.301, 3.658, 23.999], [4.597, 8.906, 24.368], [9.439, 7.008, 16.745], [0.509, 5.458, 20.774], [1.836, 0.158, 22.601], [8.448, 1.845, 20.59], [3.301, 7.157, 23.999], [2.896, 6.827, 18.774], [8.115, 5.594, 17.096], [9.618, 0.182, 20.276], [1.832, 3.662, 22.603], [-0.646, 5.408, 24.364], [7.095, 8.952, 19.256], [-0.693, 0.163, 22.405], [3.302, 0.156, 23.998], [1.206, -0.2, 14.816], [0.442, 1.979, 20.67], [7.084, 0.156, 22.611], [7.123, 5.287, 18.725], [2.155, 1.909, 24.414], [2.155, 5.411, 24.418], [10.422, 6.288, 13.238], [2.945, 3.974, 18.738], [3.564, 0.13, 17.265], [10.044, 4.661, 13.03], [4.621, 6.071, 13.615], [0.57, 3.866, 18.896], [3.47, 4.618, 13.54], [3.569, 3.805, 15.004], [0.142, 1.645, 10.326], [9.331, 0.473, 15.966], [8.807, 7.223, 13.288], [1.517, 2.105, 12.222], [8.564, 7.656, 18.606], [4.554, 0.204, 16.358], [5.805, 0.012, 18.988], [-0.032, 6.44, 15.113], [0.483, 6.69, 18.636], [7.697, 3.462, 12.464], [8.523, 2.511, 13.002], [0.759, 0.144, 18.985], [0.53, 8.691, 20.574], [0.589, 0.034, 16.339], [1.842, 5.342, 19.373], [0.272, 1.931, 11.665], [9.691, 2.03, 12.494], [5.836, 0.75, 16.324]]}, "run_times": ["melt and quench of 2 cells with the learned potential PET-MAD, 64 runs (170 atoms): 2,168 to 5,358 s each on 4 vCPUs (AMD EPYC, Intel Xeon).", "r²SCAN relaxation, 128 runs (170 atoms): 112 to 1,341 s each on 16 vCPUs (AMD EPYC, Intel Xeon).", "HSE06 single point, 4 runs (170 atoms): 652 to 922 s each on 16 vCPUs (AMD EPYC, Intel Xeon)."]}